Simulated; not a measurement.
{"formula": "RbScVBr6", "space_group": "P-31c", "property": "electric field gradients and quadrupole couplings", "method": {"name": "r²SCAN+U+rVV10 (U = 1 eV on V)", "program": "dft", "known_error": "In our tests on 74 crystals, none a known magnet or with a U, 83 quadrupole couplings lay typically 10% from the measured ones, but small ones can be far off, and in four salts with nearly degenerate d orbitals Fe's Mössbauer splittings were mostly 1.6 to 3 times too large."}, "notes": ["The gradients are for atoms at rest. Vzz is the tensor's principal value of largest size. A coupling is the size of eQVzz/h, for the isotope's tabulated quadrupole moment Q (Stone, IAEA, INDC(NDS)-0833, 2021).", "The gradients are those of the magnetic state, whose order, uneven filling of the orbitals or slight distortion can give a site a gradient or an asymmetry that the structure's symmetry forbids. Where it makes a site's atoms differ, the largest is given. An NQR line leaves out the hyperfine field of that order, which would split it.", "The remaining notes are on the crystal's structure and ground state.", "In our tests on five chlorides and bromides, the gap in r²SCAN with a U was up to 1.5 eV too narrow.", "r²SCAN+U+rVV10 can choose the wrong magnetic order, or give one to a crystal that really has none."], "caution": "The crystal's structure or ground state is in some doubt; see the notes after the results.", "structure": {"cell": {"a": 6.788, "c": 15.26}, "sites": [["Rb", "2b", 0, 0, 0], ["Sc", "2c", "1/3", "2/3", 0.25], ["V", "2d", "2/3", "1/3", 0.25], ["Br", "12i", 0.0003, 0.3637, 0.6503]], "relaxed_in": "r²SCAN+U+rVV10 (U = 1 eV on V)", "starting_structure": "a calculated one from the Alexandria database"}, "values": {"sites": {"Rb": {"Vzz_1e21_V_per_m2": -2.97, "asymmetry": 0.0, "isotope": "87Rb", "quadrupole_coupling_size_MHz": 9.58, "highest_NQR_line_MHz": 4.79}, "Sc": {"Vzz_1e21_V_per_m2": -0.027, "asymmetry": 0.0, "isotope": "45Sc", "quadrupole_coupling_size_MHz": 0.142, "highest_NQR_line_MHz": 0.031}, "V": {"Vzz_1e21_V_per_m2": -0.027, "asymmetry": 0.0, "isotope": "51V", "quadrupole_coupling_size_MHz": 0.034, "highest_NQR_line_MHz": 0.007}, "Br": {"Vzz_1e21_V_per_m2": -13.2, "asymmetry": 0.25, "Vzz_axis": "at 89° to its shortest bond (to V)", "isotope": "79Br", "quadrupole_coupling_size_MHz": 98.8, "highest_NQR_line_MHz": 49.9}}}, "ground_state": {"method": "r²SCAN+U+rVV10", "program": "dft", "energy_above_hull_meV_per_atom": 35, "magnetic_order": "ferromagnetic", "kind_of_order_is_decided_in_this_method": false}, "notes_on_the_results": {"notes": ["By Löwdin's projections, Br's p orbital along the axis of Vzz holds 1.92 electrons, and the two across it 1.80 each on average. These counts move charge from anions to cations, so they compare only between sites with like neighbours, and to about 0.03 electron. In our tests an imbalance of under 0.2 electron followed the gradient poorly.", "The remaining notes are on the crystal's structure and ground state.", "The magnetic order is undecided, since the lowest states are too close to rank with confidence."]}, "run_times": {"this_property": ["r²SCAN+U+rVV10 single point with electric field gradients (18 atoms, 75 k-points, spin-polarised): 42 s on 16 vCPUs (Intel Xeon).", "r²SCAN+U+rVV10 single point (18 atoms, 75 k-points, spin-polarised): 45 s on 16 vCPUs (Intel Xeon).", "Together these used 23 vCPU-minutes."]}}